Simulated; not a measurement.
{"formula": "ZnP2", "space_group": "P2_1/c", "property": "vacancy", "of": {"defect": "Zn vacancy", "site": ["Zn", "4e", 0.082, 0.2471, 0.3945], "charge": 0}, "method": {"name": "r²SCAN supercell, relaxed in a fixed cell", "program": "dft", "known_error": "In 25 pure metals the vacancy's energy was 0.3 eV from the measured one on average and up to 1.1 eV off, and five vacancies other than O's in compounds with a gap were 0.2 to 1.1 eV too low; no alloy or metallic compound was checked, and of magnetic compounds only two oxides, whose O vacancies were 0.3 and 0.9 eV too high."}, "notes": ["Those differ slightly, which adds to the error of any difference between the runs, and can by itself fail a check.", "It is in a supercell of 72 atoms that repeats every 10.5 Å.", "In the compound the chemical potential of Zn is at most its element's, and wherever it is lower, the vacancy costs less by as much.", "This functional tends to spread holes that may really be localised, with a distortion and a deep level, and no starting structure was made to localise a single one.", "Only the neutral defect was calculated, though in a crystal with a gap a charged one may cost less.", "An element's sites are numbered in the order in which the structure lists them."], "values": {"formation_energy_with_its_atom_put_in_its_element_eV": 2.56, "the_same_with_no_atom_moved_eV": 2.99, "element_as": "hcp Zn (space group P6_3/mmc)", "change_of_net_moment_muB": 0.0}, "structure": {"cell": {"a": 8.811, "b": 7.264, "c": 7.533, "beta": 102.34}, "sites": [["Zn", "4e", 0.082, 0.2471, 0.3945], ["Zn", "4e", 0.3923, 0.5962, 0.2243], ["P", "4e", 0.0766, 0.744, 0.8948], ["P", "4e", 0.2351, 0.5191, 0.44], ["P", "4e", 0.242, 0.5157, 0.9282], ["P", "4e", 0.3756, 0.573, 0.7165]], "relaxed_in": "r²SCAN", "starting_structure": "a calculated one from the Materials Project"}, "ground_state": {"method": "r²SCAN", "program": "dft", "energy_above_hull_meV_per_atom": 0, "magnetic_order": "none"}, "notes_on_the_results": {"notes": ["Of the sites that DFT relaxed, the cheapest is Zn1.", "Relaxing moves the nearest atoms: 4 P by 0.09 to 0.24 Å inwards. The only distance that shortens by 0.4 Å or more, to under 3.6 Å, is P–P, from 3.77 to 3.22 Å.", "The crystal's gap in r²SCAN is 0.97 eV, and the vacancy leaves 2.0 holes in the valence band or near it. Electrons or holes crowd the band of so small a cell, and an estimate of that, 0.04 eV, has been taken off the energy.", "A learned potential (PET-OMat) gave DFT its first guesses, and found no other low minimum by pushing the atoms around this vacancy. Eight further starting structures for DFT had a new bond between two of the vacancy's anions. Those gave no clearly lower form. Also relaxed: Zn2, 0.29 eV higher (its largest move is P's 0.16 Å).", "The remaining notes are on the crystal's structure and ground state.", "At its size, the gap in r²SCAN is typically 20 to 40% too narrow, by our tests, and can be under half the real one."]}, "run_times": {"this_property": ["The learned potential PET-OMat, relaxations of a supercell with a vacancy (71 atoms, 2 defect positions): 45 s on 16 vCPUs (AMD EPYC).", "r²SCAN relaxation in a fixed cell, 12 runs (8 k-points): from 39 s (71 atoms, 5 steps) to 75 s (71 atoms, spin-polarised, 3 steps) on 16 vCPUs (AMD EPYC), summing to 10 min.", "r²SCAN single point, 23 runs: from 21 s (24 atoms, 108 k-points) to 88 s (71 atoms, 36 k-points) on 16 vCPUs (AMD EPYC), summing to 22 min.", "r²SCAN single point (24 atoms, 24 k-points): 15 s on 4 vCPUs (AMD EPYC).", "r²SCAN single point (71 atoms, 8 k-points, spin-polarised): 2.6 min on 16 vCPUs (AMD EPYC).", "Together these used 9.5 vCPU-hours.", "Its runs, timed or not, include those on the perfect crystal, but not any shared ones behind its element's energy."]}}